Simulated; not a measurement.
{"formula": "La4Pd3Ge", "space_group": "Pmm2", "property": "Bader charges", "method": {"name": "r²SCAN, with Bader's analysis of the density", "program": "our DFT code", "known_error": "In our tests on over 100 crystals, our DFT code's and VASP's mean charges of an element differed by 0.01 e in the median, and by about 0.3 e at most, in perchlorates, where our DFT code's match a calculation with all the electrons."}, "notes": ["A Bader charge is not an oxidation state: in a salt it's usually smaller, and in an alloy it also counts how the atoms share the space.", "Our own script averages the atoms' charges, and gives any maximum of the density on a bond between two like atoms of a non-metal or metalloid to those atoms.", "Electrons between the atoms, as in an electride, count as an atom's unless the density has a maximum there."], "values": {"mean_charges_e": {"La": 1.39, "Pd": -1.37, "Ge": -1.44}, "mean_basin_volumes_Å3": {"La": 23.9, "Pd": 28.2, "Ge": 29.0}}, "structure": {"cell": {"a": 4.134, "b": 4.506, "c": 11.24}, "sites": [["La", "1a", 0, 0, 0], ["La", "1b", 0, 0.5, 0.2742], ["La", "1c", 0.5, 0, 0.5031], ["La", "1d", 0.5, 0.5, 0.7699], ["Pd", "1a", 0, 0, 0.7223], ["Pd", "1b", 0, 0.5, 0.5513], ["Pd", "1c", 0.5, 0, 0.2198], ["Ge", "1d", 0.5, 0.5, 0.0568]], "relaxed_in": "r²SCAN", "starting_structure": "a calculated one from the Alexandria database"}, "ground_state": {"method": "r²SCAN", "program": "our DFT code", "energy_above_hull_meV_per_atom": 26, "magnetic_order": "none"}, "run_times": {"this_property": ["Our DFT code, r²SCAN single point with Bader charges (8 atoms, 432 k-points): 63 s on 4 vCPUs (AMD EPYC)."]}}